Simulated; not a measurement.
{"formula": "Y5Ir2Pb", "space_group": "I4/mcm", "property": "Mössbauer parameters", "of": {"nucleus": "193Ir"}, "method": {"name": "r²SCAN", "program": "dft", "known_error": "These runs use the DFT code's usual PAW data, as the ground state did."}, "notes": ["The hyperfine field rests on the calculated magnetic order, leaves out its orbital and dipolar parts, which can be as large, and isn't given as a value. It has hardly been tested at this nucleus, and may be several times off.", "Spin–orbit coupling is left out, which can move the gradients at and beside Ir and Pb. In our tests it moved some heavy elements' by next to nothing, and Bi's in Bi₂Se₃ by over half.", "The gradients are those of the magnetic state, whose order, uneven filling of the orbitals or slight distortion can give a site a gradient or an asymmetry that the structure's symmetry forbids."], "caution": "The crystal's structure or ground state is in some doubt; see the notes after the results.", "structure": {"cell": {"a": 7.749, "c": 13.789}, "sites": [["Y", "4c", 0, 0, 0], ["Y", "16l", 0.1585, 0.6585, 0.1322], ["Ir", "8h", 0.36, 0.86, 0], ["Pb", "4a", 0, 0, 0.25]], "relaxed_in": "r²SCAN", "starting_structure": "a calculated one from the Materials Cloud three-dimensional crystals database, as copied in the data set Massive Atomic Diversity"}, "values": {"sites": {"Ir": {"isomer_shift_mm_per_s": 2.37, "quadrupole_splitting_mm_per_s": -1.95, "Vzz_1e21_V_per_m2": -12.4, "asymmetry": 0.37, "Vzz_axis": "at right angles to c (towards a neighbouring Ir)", "contact_hyperfine_field_T": null}}}, "ground_state": {"method": "r²SCAN", "program": "dft", "energy_above_hull_meV_per_atom": 23, "magnetic_order": "ferromagnetic", "kind_of_order_is_decided_in_this_method": false}, "notes_on_the_results": {"notes": ["The parameters are for atoms at rest. Velocities are for the γ ray of 73 keV. The splitting has the sign of eQVzz, for the ground level's tabulated quadrupole moment Q of +751 mb (Stone, IAEA, INDC(NDS)-0833, 2021).", "At Ir the calculation gives a contact hyperfine field of +6.0 T, counted as positive along the crystal's net spin moment.", "The isomer shift is against Ir metal, from the density at the nucleus by a straight line that is fitted to the measured shifts of 7 sites. So few sites make the known error itself unsure, and five of them are complex ions, which we calculated in salts of our own choice.", "The remaining notes are on the crystal's structure and ground state.", "The magnetic order is undecided, since the lowest states are too close to rank with confidence. DFT often gives a metal weak moments that the real one lacks, so this one's may not be real."]}, "run_times": {"this_property": ["r²SCAN single point with electric field gradients (16 atoms, 432 k-points, spin-polarised): 78 s on 16 vCPUs (Intel Xeon).", "r²SCAN single point with electric field gradients on a coarser k-mesh as a check (16 atoms, 245 k-points, spin-polarised): 7.5 min on 4 vCPUs (Intel Xeon).", "Together these used 51 vCPU-minutes."]}}